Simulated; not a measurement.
{"step": "SiH3CH3* → CH3* + SiH3*", "covered_by": "CH2CHCH2*, 7 in the cell, or 4.4 a nm²", "face": "MnP-type RhSi(011)", "about": "Part of a network of reactions for the thermal atomic layer deposition of RhSi on itself. The slab was cut from the crystal at rev-vdW-DF2's lattice (a = 5.570, b = 3.107, c = 6.393 Å), and is 7.0 Å thick, with its lowest 50% of atoms held and Si outermost. In rev-vdW-DF2 it had the lowest surface energy of 38 endings of 9 low-index faces that aren't polar, each in its smallest cell, at chemical potentials midway between those of the film's equilibria with its two neighbouring solids. In rev-vdW-DF2's tests of this slab with Cl, CO and an adatom, a finer k-mesh than the energies' moved an energy of adsorption by up to 0.02 eV (1.2%), and more held layers by 0.05 eV (3.8%), where the percentages are of those energies' mean size. The film is taken to be this form of the crystal, though it may grow in another, or be amorphous.", "method": "Plane-wave PAW DFT in our DFT code. rev-vdW-DF2 made the structures and vibrations, from starts that learned potentials proposed, and r²SCAN+rVV10, optB88-vdW and RPBE are single points on those structures. optB88-vdW is close kin to rev-vdW-DF2, so their agreement shows little. RPBE has no dispersion, so it binds large fragments too weakly, to the slab and to each other. A star marks what is adsorbed. Energies are electronic, with no zero-point energy unless they say so. PET-MAD ran with D3 dispersion. The slab is Rh48Si48, with its lowest 48 atoms held, in a cell of 1.58 nm² by 25 Å, with a dipole correction. Its k-mesh is 2×2 shifted for structures and 2×2 shifted for energies, which are extrapolated from a Gaussian smearing of 0.2 eV. Each energy had a search for lower electronic states. rev-vdW-DF2's also tested for a magnet, and the other methods have spin only where it found one. In a bond or a structure the slab's atoms are marked (s) and the layer's (l), and z is from the slab's highest atom under the layer alone. Atoms count as bonded within 1.22 times the sum of their covalent radii plus 0.1 Å, and hollows of different stacking aren't told apart. Wavenumbers are with the slab held still, so by the reduced mass the stretch of a bond to one of its atoms is too low, by up to about half where that atom is much the lighter. The layer is held still too, so the stretch of a heavy atom's bond to one of its light atoms can be several times too low. The layer's copies are spectators, and whatever the equation names is added to them. Every structure has that same count, which stay whole on the slab but are arranged anew, and its energy is taken against the layer alone, as its own search arranged it, which needn't be the lowest way. What is added can squeeze the spectators into the rest of a small cell, which can cost more than on a wide face at this coverage. Only a metal atom that is added, bare or in a complex, may bond to spectators, and not if one of its ligands is their like. Any other bond to one counts as another species, and so as another step. Whether such a layer would form, or last at a process's temperature, isn't tested here. Each reactant and product is at its lowest found, in a cell of its own with the whole layer. But SiH3CH3* was sought by landing the free molecule, so a lower form may lie behind a barrier. A path may pass through such a form, and the values still count from the given one.", "the_layer_alone_in_rev-vdW-DF2": {"copies_by_their_bonds": {"C to 1 Si": 4, "C to 1 Rh (×2); C to 1 Si": 2, "C to 1 Rh; C to 1 Si (×2)": 1}}, "search": "The learned potential PET-MAD began 18 scans and 40 guesses with the bonds half made, tried tops in 112 further arrangements of the spectators, and refined the lowest. DFT tried 1 of its lowest paths, and a lower one may exist. Moves between sites, of the spectators too, are taken to be faster than the step.", "known_errors": ["Against 15 barriers of small molecules on Ru, Rh, Ir and NiAl, derived from measurements (three are those of functionals that match molecular beams, one of them RPBE), the mean absolute error was 0.41 eV (46% of the mean size) in rev-vdW-DF2, 0.50 (55%) in r²SCAN+rVV10, 0.35 (39%) in optB88-vdW and 0.16 (18%) in RPBE. On average rev-vdW-DF2 put the 7 from the gas 0.56 eV (77%) too low, the 5 splittings on the surface 0.29 eV (31%) too low and the 3 recombinations 0.28 eV (22%) too high. In rev-vdW-DF2, 29 differences between them of over 0.2 eV (0.87 on average) were 58% off, and 86% had the right sign. So rev-vdW-DF2 missed our pass mark (0.2 eV and 25%, with differences under 50% off and 85% right in sign). RPBE met it. Trends between faces are barely tested. No measured case had a halogen, a precursor or a large ligand, or was on Mo or a silicide.", "That check is of clean faces. Among spectators only two values were checked, water's binding among O on Ru and CO's barrier to burning among O on Rh (with 0.44 of a layer, against the measured 0.5), and the mean absolute error was 0.18 eV (20% of the mean size) in rev-vdW-DF2, 0.33 (37%) in r²SCAN+rVV10, 0.18 (21%) in optB88-vdW and 0.27 (30%) in RPBE. These are too few for a pass.", "A lower arrangement may exist. A fragment that is no step's reactant has seldom had such a start.", "Of 161 random states and tops on covered faces, a search twice as long from another seed found one lower by over 0.1 eV for 29 (18%), by 1.12 eV at most, and only a higher one for 25. It found one for 1 of the 2 that had none.", "In 14 random cases with no spin in the narrower cells, VASP's r²SCAN+rVV10 gave the saddles' heights over their two ends within 0.008 eV of this program's on average (1.0% of their mean size), and 0.04 eV at worst."], "outcome": "The top is a saddle that was converged on DFT's forces, with a negative curvature along its mode. DFT relaxations from its two sides gave the structures before and after it. Those could stop at 0.05 eV/Å, so either may be a shelf and no true minimum.", "top_above_the_reactants_eV": {"covered": {"rev-vdW-DF2": 4.16, "r²SCAN+rVV10": 4.21, "optB88-vdW": 4.54, "RPBE": 5.91, "range": "1.75 eV, 37% of their mean size (0.38 eV without RPBE)"}}, "top_above_the_free_molecule_eV": {"covered": {"rev-vdW-DF2": 3.86, "r²SCAN+rVV10": 3.9, "optB88-vdW": 4.13, "RPBE": 6.07, "range": "2.21 eV, 49% of their mean size (0.27 eV without RPBE)", "signs": "agree"}}, "top_above_the_products_eV": {"covered": {"rev-vdW-DF2": 4.36, "r²SCAN+rVV10": 4.64, "optB88-vdW": 4.61, "RPBE": 5.23, "range": "0.87 eV, 18% of their mean size (0.28 eV without RPBE)"}}, "reaction_energy_eV": {"covered": {"rev-vdW-DF2": -0.2, "r²SCAN+rVV10": -0.44, "optB88-vdW": -0.07, "RPBE": 0.68, "range": "1.12 eV, 322% of their mean size (0.37 eV without RPBE)", "signs": "differ, but only by RPBE's"}, "clean": {"rev-vdW-DF2": -1.06, "r²SCAN+rVV10": -1.17, "optB88-vdW": -1.02, "RPBE": -0.95}}, "rates": {"about": "By transition-state theory, at kT/h over the highest in free energy of the top and the two sides, with no tunnelling, diffusion or count of equivalent paths. Where two fragments meet, a constant is per site, and is to be multiplied by both coverages. The adsorbate's atoms vibrate harmonically on a rigid slab, with imaginary modes and those under 50 cm⁻¹ raised to that, which understates the entropy of what is loosely bound. They leave out the layer's own vibrations and the entropy of its arrangements.", "°C": [200, 300, 400], "forward": {"rev-vdW-DF2_zero_point_change_to_the_top_eV": -0.07, "rev-vdW-DF2_prefactor_over_the_top_at_300_°C_per_s": "7.1e+10", "log10_rate_constant_per_s": {"rev-vdW-DF2": [-32.8, -25.1, -19.8], "r²SCAN+rVV10": [-33.2, -25.5, -20.1], "optB88-vdW": [-36.8, -28.5, -22.6], "RPBE": [-51.4, -40.5, -32.9], "range": [18.6, 15.4, 13.1], "range_without_RPBE": [4.0, 3.4, 2.8]}}, "backward": {"rev-vdW-DF2_zero_point_change_to_the_top_eV": -0.08, "rev-vdW-DF2_prefactor_over_the_top_at_300_°C_per_s": "5.6e+13", "log10_rate_constant_per_s": {"rev-vdW-DF2": [-32.0, -24.0, -18.3], "r²SCAN+rVV10": [-35.0, -26.4, -20.4], "optB88-vdW": [-34.6, -26.1, -20.1], "RPBE": [-41.2, -31.6, -24.7], "range": [9.2, 7.6, 6.4], "range_without_RPBE": [3.0, 2.4, 2.1]}}, "from_the_gas": {"about": "Of an ideal gas that is trapped at every collision, and then either leaves or takes this step, on 15 sites a nm². It assumes a free way to where the path begins, which may be a ready hole in the layer, so the real chance may be orders of magnitude lower.", "collisions_per_site_and_s_at_10_Pa": [12000.0, 11000.0, 10000.0], "log10_chance_per_collision_if_the_way_in_is_free": {"rev-vdW-DF2": [-44.9, -37.7, -32.5], "r²SCAN+rVV10": [-45.4, -38.1, -32.9], "optB88-vdW": [-47.8, -40.0, -34.5], "RPBE": [-68.5, -57.1, -49.1], "range": [23.6, 19.4, 16.6], "range_without_RPBE": [2.9, 2.3, 2.0]}}}, "in_rev-vdW-DF2": {"apart": {"SiH3CH3*": "it lies clear of the slab", "CH3*": "C to 1 Si", "SiH3*": "Si to 2 Rh; H to 1 Rh"}, "along_the_path": {"before": {"eV_against_the_top_on_the_structures_mesh": -3.09, "parting_C1–Si5_Å": 1.88, "bonded": "it lies clear of the slab"}, "top": {"eV_against_the_top_on_the_structures_mesh": 0.0, "parting_C1–Si5_Å": 2.37, "bonded": "C to 1 Rh"}, "after": {"eV_against_the_top_on_the_structures_mesh": -1.86, "parting_C1–Si5_Å": 3.65, "bonded": "C to 2 Rh; H to 1 Rh; Si to 1 Rh"}}, "at_the_top": {"bonds_to_the_slab_Å": {"C1–Rh(s)": [2.22]}, "own_bonds_Å": {"C1–H2": 1.1, "C1–H3": 1.11, "C1–H4": 1.1, "C1–Si5": 2.37, "Si5–H6": 1.5, "Si5–H7": 1.48, "Si5–H8": 1.48}, "bader_charge_e": 0.06, "bader_charges_e": {"C1": -0.32, "H2": 0.04, "H3": -0.03, "H4": 0.02, "Si5": 2.28, "H6": -0.65, "H7": -0.64, "H8": -0.64}, "work_function_eV": {"the_layer_alone": 4.34, "with_it": 4.06}, "wavenumbers_cm-1": "411i 94 106 150 244 270 308 350 395 463 678 775 854 893 933 944 1222 1377 2117 2170 2211 2747 2950 3026", "to_the_nearest_spectators_Å": ["H8–H(l) 1.89", "H4–C(l) 2.28", "H8–H(l) 2.40"]}}, "notes": ["SiH3CH3* is bound differently on the clean face (Si to 1 Rh; H to 1 Rh), so the two faces' values are of unlike states.", "The two faces' tops are bound in unlike ways, so their difference includes a change of path.", "In RPBE the reactant lies above the free molecule at this structure, so barriers and rates from that state mean little there."], "doubts": ["Some of these results are doubtful; see the notes after them."], "notes_on_the_results": {"doubts": ["In rev-vdW-DF2 1 of 5 starts of SiH3* on the clean face didn't stay as they were. The lowest of those became SiH2* + H*, 0.12 eV below the given state, which may be short-lived."]}, "run_times": ["a search for a fragment's layers with the learned potential PET-MAD (208 atoms): 9,397 s on 16 vCPUs (AMD EPYC).", "anneals by molecular dynamics, and relaxations with a learned potential, and not DFT (152 atoms): 125 s on one shared H100.", "relaxations with a learned potential, and not DFT (152 atoms): 3 s on one shared H100.", "rev-vdW-DF2 relaxation of a slab in our DFT code, 5 runs (152 atoms): 181 to 674 s each on 16 vCPUs (AMD EPYC, Intel Xeon).", "rev-vdW-DF2 single point on a slab in our DFT code, with a search for lower electronic states, 3 runs (152 to 160 atoms): 43 to 367 s each on 16 vCPUs (AMD EPYC).", "a search for a fragment's poses with the learned potential PET-MAD (104 atoms): 218 s on 16 vCPUs (AMD EPYC).", "a search for a step's saddles with the learned potential PET-MAD, 2 runs (104 to 160 atoms): 3,541 to 3,999 s each on 16 vCPUs (AMD EPYC, Intel Xeon).", "a search for a fragment's poses among spectators with the learned potential PET-MAD (160 atoms): 728 s on 16 vCPUs (AMD EPYC).", "rev-vdW-DF2 search for a saddle and its ends in our DFT code, with the learned potential PET-MAD choosing the steps (160 atoms): 2,379 s on 16 vCPUs (AMD EPYC).", "r²SCAN+rVV10 single point on a slab in our DFT code, with a search for lower electronic states, 2 runs (152 to 160 atoms): 199 to 252 s each on 16 vCPUs (AMD EPYC).", "optB88-vdW single point on a slab in our DFT code, with a search for lower electronic states, 2 runs (152 to 160 atoms): 54 to 68 s each on 16 vCPUs (AMD EPYC).", "RPBE single point on a slab in our DFT code, with a search for lower electronic states, 2 runs (152 to 160 atoms): 49 to 86 s each on 16 vCPUs (AMD EPYC, Intel Xeon).", "rev-vdW-DF2 force constants of an adsorbate by finite differences in our DFT code, 2 runs (160 atoms): 474 to 848 s each on 16 vCPUs (AMD EPYC, Intel Xeon)."]}